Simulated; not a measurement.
{"subject": "Diffusion of one Os adatom on Si(111), with one H on each top Si atom", "series": ["Adatoms on Si(111), with one H on each top Si atom, in which the adatom changes"], "substrate": "The cell has H₁₈Si₅₄ and one adatom, in 11.53 × 11.53 Å at 120°, and is 25.5 Å high. The slab was cut from the bulk crystal, with 3 bilayers and an H-capped back. The lowest bilayer and its H are held. Its lattice constants are r²SCAN+rVV10's. The clean slab was relaxed in each semilocal method, also from one random shake, which found nothing lower by over 0.02 eV.", "method": {"r²SCAN+rVV10": "Plane-wave PAW in the DFT code, with a cutoff of 570 eV (the middle of a smooth one), 2 × 2 k-points centred on Γ, Gaussian smearing of 0.01 eV extrapolated to zero, and a dipole correction. Spin is collinear, with a free moment. Each site and saddle is converged to 0.03 eV/Å on DFT's own forces, and each saddle's DFT curvature along its path is negative or nearly zero, unless a doubt says otherwise. Forces had an SCF tolerance of 1e-6 eV an atom, which is looser than the default. Each energy had the default, and the program's search for lower electronic states.", "rev-vdW-DF2": "Converged in the same way in the same cell, with a cutoff of 510 eV. Its points began at r²SCAN+rVV10's, and it had no search of its own for other sites or paths.", "PBEsol": "Converged in the same way in the same cell, with a cutoff of 510 eV. Its points began at r²SCAN+rVV10's, and it had no search of its own for other sites or paths.", "HSE06+D3(BJ)": "Single points on r²SCAN+rVV10's structures, at 510 eV, with the search for lower electronic states. D3 has its published weights, under which its coefficients can jump along a path, so the barriers are HSE06's without it. Only each route's highest saddle was repeated.", "search": "The learned potential PET-MAD-S v1.6.0 and then PET-OMat-S v1.0.0, corrected to this case's 243 r²SCAN+rVV10 points, proposed the structures. From 8 unlike places it found 18 sites and traced 97 paths between sites. Exchange with the surface's atoms isn't covered. Every energy here is DFT's, but which sites a saddle joins, and the stability of each point in other directions, rest on that corrected potential. Two uncorrected potentials also relaxed starts on and between the surface's caps, and gave no new low site. Its last rounds also let routes stop at minima beneath the surface that lie above the lowest site, and those then count among its sites.", "left_out": "The energies have no zero-point or thermal part, and no spin–orbit coupling. The cell is neutral, and the surface has no defects but those named."}, "known_errors": ["Against 87 measured barriers on flat faces, mostly of metals, r²SCAN+rVV10's median error is 26% (0.08 eV), more often too high than too low, which misses our mark of 20%. Between cases that share an adatom or a substrate and differ by over 0.1 eV, it has the right order in 169 of 186 pairs, with a mean error of 47% of the mean difference. The measurements have errors too, and those of different laboratories sometimes differ severalfold. Only 9 of them aren't on metals (Ge(001), Si(001), TiO2(110), graphene), and there the median error is 31% (0.09 eV), or 26% in PBEsol.", "Against 26 measured adsorption energies of metal atoms, nearly all on metals, r²SCAN+rVV10's median error is 26% (0.53 eV; always guessing the measured median gives 15%), and it binds too strongly in 21. That misses our mark of 10%.", "A harder search from other starts, begun on another potential, was made for 19 random cases of this sort (4 slower ones, on the less symmetric faces above all, had not ended, and may do worse). It changed 1 of 18 barriers by over 0.03 eV (+0.12 eV), and 3 more had a value in only one of the searches. Rearranged structures are only met by chance, and it met one over 0.1 eV below the usual search's lowest in 4 of those cases. In one its lowest site was 0.1 eV (3%) lower.", "Thicker or wider slabs of this sort weren't tried with an adatom."], "meanings": "An adsorption energy is from the clean slab and the free atom, and is negative where the atom binds. A barrier for hopping is the highest saddle on the lowest route that was found from the adatom's lowest site to a copy of it, less that site's energy. A structure counts as rearranged, and not as a site, if an atom of the slab has left its place, or if the adatom lies over 2 Å below where it would touch the slab from above (by covalent radii). Hydrogen isn't counted in that height, and at a site the hydrogens may have turned, and one may have left its atom, by up to 4.2 Å.", "doubts": ["Some of these results are doubtful; see the notes after them."], "energies_eV": {"barrier for hopping, in the easiest direction": {"r²SCAN+rVV10": 0.906, "rev-vdW-DF2": 0.872, "HSE06": 0.918}, "adsorption energy": {"r²SCAN+rVV10": -5.452, "rev-vdW-DF2": -5.693, "PBEsol": -6.769, "HSE06+D3(BJ)": -5.005}, "adsorption energy in the rearranged structure": {"r²SCAN+rVV10": -5.542}}, "not_found": ["The barrier for hopping in the easiest direction isn't given in PBEsol, as another site is lower there, from which no route was traced."], "agreement_between_methods": ["The barrier for hopping spans 0.046 eV among these 3 methods, or 5% of their mean size.", "The adsorption energy spans 1.764 eV among these 4 methods, or 31% of their mean size.", "They agree on the sign of each energy that more than one of them gives."], "routes_in_r²SCAN+rVV10": {"barrier for hopping, in the easiest direction": "Routes of this height span the whole plane. On the corrected potential one of them has 10 moves, of 0.2, 0.7, 0.7, 0.7, 2.3, 2.4, 0.7, 0.7, 0.7 and 0.2 Å, and advances by (-1.9, -3.3) Å. It stops at a minimum beneath the surface. A move of under 0.3 Å is the surface's own rearrangement, such as a dimer's flip."}, "sites_and_saddles_in_r²SCAN+rVV10": {"lowest site": {"nearest_neighbours_A": "1 H at 1.61, 1 Si at 2.28, 1 Si at 2.33, 2 Si at 2.38, 2 Si at 2.59", "height_over_the_clean_slab's_outermost_atom_A": -1.19, "most_displaced_atom_of_the_slab": "H, by 2.96 Å, with its neighbours 1 Os at 1.61 Å", "adatom's_Bader_charge_e": -1.3, "adatom's_Hirshfeld_moment_muB": 0.0, "highest_filled_and_lowest_empty_level_at_the_sampled_k_points_from_the_vacuum_eV": {"r²SCAN+rVV10": [-4.9, -4.37], "HSE06+D3(BJ)": [-5.1, -4.19]}, "atoms_around_the_adatom_A": "Os 0.00 0.00 0.00; H -0.53 -0.31 1.49; Si -1.74 -1.00 -1.09; Si 2.02 1.17 -0.12; Si 0.48 -2.32 0.11; Si -1.77 1.58 0.11; Si 2.07 -1.09 -1.11; Si 0.09 2.34 -1.11; H 0.93 -2.91 1.41; H -2.05 2.26 1.41; Si -1.82 -1.05 -3.44; Si 0.07 2.29 -3.44; Si 2.02 -1.09 -3.44"}, "saddle of the hop": {"energy_over_the_lowest_site_eV": 0.906, "place": "beneath the surface", "nearest_neighbours_A": "1 Si at 2.27, 1 Si at 2.34, 2 Si at 2.38, 2 Si at 2.45", "height_over_the_clean_slab's_outermost_atom_A": -3.47, "most_displaced_atom_of_the_slab": "Si, by 0.25 Å", "adatom's_Hirshfeld_moment_muB": 0.0, "highest_filled_and_lowest_empty_level_at_the_sampled_k_points_from_the_vacuum_eV": {"r²SCAN+rVV10": [-4.56, -4.25], "HSE06+D3(BJ)": [-4.75, -4.04]}, "adatom's_rough_share_of_the_motion_along_the_path": 0.77, "atoms_around_the_adatom_A": "Os 0.00 0.00 0.00; Si 0.00 1.17 -1.95; Si 0.00 -1.24 1.98; Si -2.13 -0.16 -1.05; Si 2.13 -0.16 -1.05; Si 2.08 0.02 1.30; Si -2.08 0.02 1.30; Si 0.00 3.20 1.25; Si 0.00 3.32 -1.10; Si 0.00 -3.33 -1.09; Si -1.95 -2.31 -1.92; Si 1.95 -2.31 -1.92; H 0.00 -0.99 3.46; Si 1.97 2.21 2.07; Si -1.97 2.21 2.07; Si 0.00 -3.44 1.27"}, "other site 1, beneath the surface": {"energy_over_the_lowest_site_eV": 0.092, "place": "beneath the surface", "nearest_neighbours_A": "3 Si at 2.43, 1 Si at 2.49, 3 Si at 2.70, 3 Si at 2.73", "height_over_the_clean_slab's_outermost_atom_A": -3.86, "most_displaced_atom_of_the_slab": "Si, by 0.12 Å", "adatom's_Hirshfeld_moment_muB": 0.79, "cell's_moment_muB": 2.0, "highest_filled_and_lowest_empty_level_at_the_sampled_k_points_from_the_vacuum_eV": {"r²SCAN+rVV10": [-4.38, -4.12]}, "atoms_around_the_adatom_A": "Os 0.00 0.00 0.00; Si 1.99 1.15 -0.78; Si 0.00 -2.30 -0.78; Si -1.99 1.15 -0.78; Si 0.00 0.00 2.49; Si 1.92 -1.11 -1.53; Si -1.92 -1.11 -1.53; Si 0.00 2.22 -1.53; Si 0.00 -2.20 1.61; Si -1.91 1.10 1.61; Si 1.91 1.10 1.61; H 0.00 0.00 3.98"}, "other site 2": {"energy_over_the_lowest_site_eV": 0.101, "nearest_neighbours_A": "1 H at 1.61, 1 H at 1.77, 1 Si at 2.31, 1 Si at 2.33, 1 Si at 2.37, 1 Si at 2.49, 1 Si at 2.61, 1 Si at 2.70", "height_over_the_clean_slab's_outermost_atom_A": -1.03, "most_displaced_atom_of_the_slab": "H, by 2.36 Å, with its neighbours 1 Os at 1.61 Å", "adatom's_Hirshfeld_moment_muB": 0.0, "highest_filled_and_lowest_empty_level_at_the_sampled_k_points_from_the_vacuum_eV": {"r²SCAN+rVV10": [-4.78, -4.11]}, "atoms_around_the_adatom_A": "Os 0.00 0.00 0.00; H -0.64 -0.03 1.48; H 1.39 0.49 0.98; Si -1.81 1.44 -0.02; Si 1.97 1.06 -0.63; Si 0.07 -2.30 -0.54; Si -1.79 -1.19 -1.26; Si 0.05 2.28 -1.27; Si 1.98 -1.20 -1.39; H -2.09 2.22 1.23; Si -1.87 -1.11 -3.58"}, "other site 3": {"energy_over_the_lowest_site_eV": 0.95, "nearest_neighbours_A": "1 H at 1.62, 1 H at 1.85, 1 Si at 2.32, 1 Si at 2.35, 1 Si at 2.40, 1 Si at 2.69", "height_over_the_clean_slab's_outermost_atom_A": -0.34, "most_displaced_atom_of_the_slab": "H, by 2.01 Å, with its neighbours 1 Os at 1.62 Å", "adatom's_Hirshfeld_moment_muB": 0.0, "highest_filled_and_lowest_empty_level_at_the_sampled_k_points_from_the_vacuum_eV": {"r²SCAN+rVV10": [-4.84, -4.12]}, "atoms_around_the_adatom_A": "Os 0.00 0.00 0.00; H 1.35 0.74 0.51; H -1.60 -0.89 0.25; Si -0.42 0.11 -2.28; Si 1.87 -1.17 -0.80; Si -0.11 2.07 -1.20; Si -2.05 -1.15 -1.31; H 2.52 -1.62 0.49; Si 3.66 -0.07 -1.89; Si 1.80 3.25 -1.88; Si 1.76 -3.31 -1.89"}, "rearranged structure": {"energy_over_the_lowest_site_eV": -0.09, "nearest_neighbours_A": "1 H at 1.61, 1 H at 1.62, 2 Si at 2.32, 1 Si at 2.39, 3 Si at 2.64", "height_over_the_clean_slab's_outermost_atom_A": -0.91, "most_displaced_atom_of_the_slab": "H, by 2.66 Å, with its neighbours 1 Os at 1.61 Å", "adatom's_Hirshfeld_moment_muB": 0.0, "highest_filled_and_lowest_empty_level_at_the_sampled_k_points_from_the_vacuum_eV": {"r²SCAN+rVV10": [-4.84, -4.17]}, "atoms_around_the_adatom_A": "Os 0.00 0.00 0.00; H -0.65 0.37 1.42; H 0.94 -0.53 1.21; Si -0.07 -2.20 -0.72; Si 1.87 1.16 -0.72; Si -2.06 1.18 -0.26; Si -0.07 2.28 -1.33; Si -2.01 -1.08 -1.33; Si 1.87 -1.08 -1.53; H -2.66 1.50 1.08"}}, "clean_surface": {"band_edges_on_a_Γ_centred_3x3_mesh_from_the_vacuum_eV": {"r²SCAN+rVV10": [-4.92, -3.63], "HSE06+D3(BJ)": [-5.15, -3.44]}, "the_same_at_the_k_points_of_the_adatom's_runs,_which_can_miss_the_edges": {"r²SCAN+rVV10": [-4.92, -3.63], "HSE06+D3(BJ)": [-5.15, -3.44]}}, "free_atom": {"moment_muB": {"r²SCAN+rVV10": 4.0, "rev-vdW-DF2": 4.0, "PBEsol": 4.0, "HSE06+D3(BJ)": 4.0}}, "notes_on_the_results": {"doubts": ["The search in r²SCAN+rVV10 ended with a site or path that DFT hadn't converged and that might change a barrier.", "The search met a structure in which the atom has gone beneath the surface, or displaced or reacted with its atoms, and which is 0.09 eV lower in r²SCAN+rVV10. So any barriers are those of a metastable adatom, and the barrier to that structure, which wasn't calculated, may be lower.", "In r²SCAN+rVV10 a path between sites that is lower than the hop leads down into a rearranged structure, on the corrected potential. It wasn't counted as a hop, so the atom may well sink or react before it hops, and no rates are given.", "At the lowest site one Si–H bond has gone from 1.50 to 3.36 Å, with that H 1.61 Å from the adatom. So the adsorption energy includes a partial or whole reaction with the surface, and a hop may break and remake such bonds. Routes on which the atom carries that H away weren't counted, and may be far easier.", "The saddle of the hop lies beneath the surface."]}, "run_times": ["r²SCAN+rVV10 relaxation of a clean slab (72 atoms): 49 s on 16 vCPUs (AMD EPYC).", "search for sites and paths on the learned potential PET-MAD-S v1.6.0 (73 atoms): 162 s on 8 vCPUs (Intel Xeon).", "r²SCAN+rVV10 single points that steer the search in the DFT code, 56 runs (73 atoms): 12 to 31 s each on one H100.", "search for sites and paths on the learned potential PET-OMat-S v1.0.0, corrected to the DFT points so far (73 atoms): 1,377 s on 8 vCPUs (AMD EPYC).", "search for sites and paths on the learned potential PET-OMat-S v1.0.0, corrected to the DFT points so far, 14 runs (73 atoms): 2,585 to 7,524 s each on 16 vCPUs (AMD EPYC, Intel Xeon).", "r²SCAN+rVV10 points that settle a minimum, and its search for lower states, in the DFT code, 8 runs (73 atoms): 29 to 91 s each on one H100.", "r²SCAN+rVV10 points that settle a saddle, and its search for lower states, in the DFT code, 16 runs (73 atoms): 34 to 168 s each on one H100.", "search for sites between the caps, on the learned potential PET-MAD-S v1.6.0 (73 atoms): 88 s on 16 vCPUs (AMD EPYC).", "search for sites between the caps, on the learned potential PET-OMat-S v1.0.0 (73 atoms): 83 s on 16 vCPUs (AMD EPYC).", "r²SCAN+rVV10 single point of a clean slab, with the search for lower states, in the DFT code (72 atoms): 104 s on 16 vCPUs (AMD EPYC).", "r²SCAN+rVV10 states of a free atom in the DFT code (1 atoms): 363 s on 8 vCPUs (AMD EPYC).", "r²SCAN+rVV10 single point of a clean slab, for its band edges, in the DFT code (72 atoms): 6 s on one H200.", "r²SCAN+rVV10 single points for the adatom's vibrations in the DFT code, 2 runs (73 atoms): 15 to 17 s each on one H100.", "rev-vdW-DF2 relaxation of a clean slab, 2 runs (72 atoms): 23 to 64 s each on 16 vCPUs (AMD EPYC).", "rev-vdW-DF2 single point of a clean slab, with the search for lower states, in the DFT code (72 atoms): 39 s on 16 vCPUs (AMD EPYC).", "rev-vdW-DF2 states of a free atom in the DFT code (1 atoms): 53 s on 8 vCPUs (AMD EPYC).", "rev-vdW-DF2 points that settle a minimum, and its search for lower states, in the DFT code, 3 runs (73 atoms): 24 to 43 s each on one H100.", "rev-vdW-DF2 points that settle a saddle, and its search for lower states, in the DFT code (73 atoms): 38 s on one H100.", "PBEsol relaxation of a clean slab, 2 runs (72 atoms): 12 to 44 s each on 16 vCPUs (AMD EPYC).", "PBEsol single point of a clean slab, with the search for lower states, in the DFT code (72 atoms): 54 s on 16 vCPUs (AMD EPYC).", "PBEsol states of a free atom in the DFT code (1 atoms): 35 s on 8 vCPUs (AMD EPYC).", "PBEsol points that settle a minimum, and its search for lower states, in the DFT code, 3 runs (73 atoms): 27 to 35 s each on one H100.", "PBEsol points that settle a saddle, and its search for lower states, in the DFT code (73 atoms): 27 s on one H100.", "HSE06+D3(BJ) single point of a clean slab, with the search for lower states, in the DFT code (72 atoms): 23 s on one H100.", "HSE06+D3(BJ) states of a free atom in the DFT code (1 atoms): 298 s on 8 vCPUs (AMD EPYC 9755).", "HSE06+D3(BJ) single point of a clean slab, for its band edges, in the DFT code (72 atoms): 10 s on one H100.", "HSE06+D3(BJ) single points, with the search for lower states, in the DFT code (73 atoms): 54 s on one H100."]}